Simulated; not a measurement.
{"formula": "BaZnPF", "space_group": "P4/nmm", "property": "point defect", "of": {"defect": "Er on Ba's site"}, "method": {"name": "r²SCAN supercell at one k-point, searched from several starting structures in PBEsol, corrected for its size, and set against HSE06's band edges, with the 4f electrons of Er held in the core, as many as Er³⁺ has", "program": "VASP 6.6.1, with our DFT code for the band edges and the permittivity, and pydefect 0.10.1 for the correction", "known_error": "This sort of defect wasn't checked systematically, but donors' levels deeper than 0.1 eV were 0.4 eV from measured ones on average, and anion vacancies' 0.6 eV; any level at which the 4f shell of Er gains or loses an electron is missing, and so is any charge that needs one; formation energies were 0.5 eV off for Schottky and Frenkel pairs, nearly all in halides, and a like calculation of neutral oxygen vacancies was 0.8 eV off."}, "notes": ["Charges from +1 to −1 were calculated, in a supercell of 64 atoms whose images lie 11.7 Å apart. There, at one mean-value k-point, away from Γ, VASP relaxed eight defect structures with PBEsol, and then, with r²SCAN, the best at each charge that the defect held. A relaxation stops, often at its first step in the second functional, once it is predicted to gain under 4 meV more in the first or 8 meV in the second, and that gain is counted. One that runs out of steps may have up to 50 meV left. The size correction (after Kumagai and Oba) uses a static permittivity of 12.8 to 17.4 by axis.", "Only the nearest neighbours are listed, so longer bonds may be left out."], "caution": "Some of these results are doubtful; see the notes after them.", "values": {"host_band_gap_eV": 1.23, "stable_charges": [1, 0], "further_charges_may_be_stable": true, "transition_levels": [{"charges": "+1/0", "above_valence_band_eV": 1.21, "below_conduction_band_eV": 0.01, "kind": "shallow donor"}], "formation_energy_with_fermi_level_at_valence_band_top_eV": {"+1": -0.17, "0": 1.04}, "formation_energy_with_fermi_level_in_mid_gap_eV": 0.44, "growth_for_these_energies": {"favours_the_defect": "most", "chemical_potentials_from_elements_at_0_K_eV": {"Er": -2.85, "Ba": -2.33}, "in_equilibrium_with": ["solid BaZn₂P₂ (structure by analogy)", "solid BaZn₁₃ from the Materials Project", "solid ErP from the Materials Project", "solid Ba₄Er₃F₁₇ from the Materials Project"]}}, "structure": {"origin_choice": 2, "cell": {"a": 4.141, "c": 9.497}, "sites": [["Ba", "2c", 0.25, 0.25, 0.3312], ["Zn", "2a", 0.75, 0.25, 0], ["P", "2c", 0.25, 0.25, 0.8531], ["F", "2b", 0.75, 0.25, 0.5]], "relaxed_in": "r²SCAN", "starting_structure": "a measured one from the Crystallography Open Database"}, "ground_state": {"method": "r²SCAN", "program": "our DFT code", "energy_above_hull_meV_per_atom": 0, "magnetic_order": "none"}, "notes_on_the_results": {"notes": ["Aligned by the mean electrostatic potential, HSE06's valence-band top lies 0.29 eV below r²SCAN's, and its conduction-band bottom 0.20 eV above r²SCAN's, whose gap is 0.74 eV with the supercell's settings. Unless it is said below, a deep level stays put while those edges move, so its depth changes by that edge's shift.", "The level (+1/0) is shallow: no deeper state of its electron was found by a search that began in PBEsol, and a hydrogen-like model with a calculated band mass of 0.26 free-electron masses binds it by roughly 0.014 eV.", "At a charge of +1, it has 4 F at 2.17 Å and 4 P at 3.43 Å, where Ba had 4 F at 2.62 Å and 4 P at 3.41 Å.", "The 4f electrons of Er are held in the core, so any band edge, level or trapping that they would bring is left out. At a charge of −1 the extra electrons spread widely from each of the search's usual starting structures that settled in PBEsol, whose conduction band lies too low. So three distorted starting structures were relaxed again at a k-point where that band lies 0.69 eV higher. None gave a settled structure with those electrons localised in the gap. A DX centre isn't ruled out.", "F₂ is taken as no richer than at 1000 K and 1 bar, and all else is at 0 K. With the Fermi level less than 0.17 eV above the valence-band top its energy is below zero, so it would form until it had pushed the Fermi level back.", "The remaining notes are on the crystal's structure and ground state.", "At its size, the gap in r²SCAN is typically 20 to 40% too narrow, by our tests, and can be under half the real one."]}, "run_times": {"this_property": ["Our DFT code, r²SCAN single point (8 atoms, 64 k-points): 8 s on 4 vCPUs (AMD EPYC).", "Our DFT code, HSE06 single point (8 atoms, 147 k-points): 25 s on 16 vCPUs (Intel Xeon).", "Our DFT code, r²SCAN single point with band energies (8 atoms, 147 k-points, bands at 4 k-points): 6 s on 4 vCPUs (Intel Xeon).", "Our DFT code, r²SCAN DFPT Γ-point phonons, permittivity and Born charges with their ground state (8 atoms, 256 k-points, further k-points of its own for the field's response): 48 s on 16 vCPUs (AMD EPYC).", "pydefect, finite-size charge corrections, 7 runs: 2 to 3 s each on 4 vCPUs (AMD EPYC), summing to 16 s.", "Its runs, timed or not, include those on the perfect crystal, and any on an element, but not those behind its hull of competing phases."]}}